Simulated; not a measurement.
{"formula": "TiPd4Au2", "space_group": "C2/m", "property": "plasma frequency and Fermi velocity", "method": {"name": "r²SCAN", "program": "The DFT code and BoltzTraP2 26.3.1", "known_error": "In our tests on 28 metals, its plasma frequencies missed the measured ones by 13% in the median and were mostly too high, most of all in the magnets Fe and FeSn, at 1.7 and 2.6 times the measured."}, "notes": ["BoltzTraP2 interpolated the bands from 1403 irreducible k-points. The sums over the Fermi surface are at 300 K, without spin–orbit coupling. The plasma frequency is Drude's, unscreened. All electrons are taken to have one mean free path λ, which isn't calculated. Correlations that make electrons heavier are left out."], "structure": {"cell": {"a": 9.015, "b": 3.86, "c": 6.338, "beta": 97.59}, "sites": [["Ti", "2a", 0, 0, 0], ["Pd", "4i", 0.2892, 0, 0.8661], ["Pd", "4i", 0.4307, 0, 0.2745], ["Au", "4i", 0.1433, 0, 0.4234]], "relaxed_in": "r²SCAN", "starting_structure": "a calculated one from the Alexandria database"}, "values": {"plasma_frequency_eV": 3.76, "rms_fermi_velocity_1e5_m_per_s": 3.68, "resistivity_times_mean_free_path_1e-16_ohm_m2": 13.9, "lowest_plasma_frequency_eV": 3.43, "highest_plasma_frequency_eV": 4.25, "resistivity_times_mean_free_path_along_best_axis_1e-16_ohm_m2": 12.4, "resistivity_times_mean_free_path_along_worst_axis_1e-16_ohm_m2": 16.7}, "ground_state": {"method": "r²SCAN", "program": "dft", "energy_above_hull_meV_per_atom": 43, "magnetic_order": "none"}, "notes_on_the_results": {"notes": ["The plasma frequency is 4.25 eV along a, 3.54 along b and 3.43 normal to the ab plane, with a root mean square of 3.76. On their own k-mesh, these sums have 0.62 states per eV and atom at the Fermi level.", "The resistivity times λ is 12.4 × 10⁻¹⁶ Ω m² normal to the bc plane, 13.4 along b and 16.7 along c, with a harmonic mean of 13.9."]}, "run_times": {"this_property": ["r²SCAN single point with band energies, 5 runs (7 atoms, 400 k-points): from 11 s (bands at 208 k-points) to 37 s (bands at 1,403 k-points) on 16 vCPUs (Intel Xeon), summing to 1.7 min.", "BoltzTraP2, band interpolation and Boltzmann transport, 3 runs (7 atoms, 5 bands): from 4 s (208 irreducible k-points) to 9 s (1,403 irreducible k-points) on 4 vCPUs (Intel Xeon), summing to 17 s.", "Together these used 28 vCPU-minutes."]}}